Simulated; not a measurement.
{"material": "Pd₂Ga on SiGe(001)", "family": "metallic compounds on silicon and germanium", "design": {"semiconductor": "SiGe", "face": "(001)", "contact": "Pd2Ga"}, "name": "Pd₂Ga on SiGe(001)", "semiconductor": "SiGe", "semiconductor_face": "(001)", "contact": "Pd2Ga", "contact_structure": "relaxed from COD 8102983", "contact_space_group": "Pnma", "spin": "none, so any magnetic order is left out", "terminating_element": null, "segregated_element": null, "method": "Periodic cells of alternating semiconductor and contact, each with two interfaces and its own orientation of the contact, which takes the strain. The learned potential PET-MAD chose each cell's endings and arrangement. Our DFT code then relaxed all but the semiconductor's middle in r²SCAN (PAW, 480 eV). A barrier joins r²SCAN's Fermi level to the bulk's HSE06 band edges through the electrostatic potential in that middle, with spin–orbit coupling in the valence edge. It and the interface energy are means of the cell's two interfaces. The interface energy is against the bulk semiconductor and the strained contact, whose strain energy is the learned potential's, at the chemical potentials given, which are in the middle of any range that is left free, and against the pure element for any added atoms. That with no reservoir has each cell at the potentials that favour it least, of those that the two crystals allow. A relaxation has settled once its forces are under 0.12 eV/Å and the next step promises under 0.03 eV, or once they are under 0.35 eV/Å and two steps have gained under 0.03 eV.", "check_against_measurements": {"summary": "This method failed its comparison with measurements on such contacts. Against published barriers of 12 compound contacts on Si and Ge, half of them sputtered nitrides and most with one reading, it was 0.30 eV off (root mean square). The difference between two contacts was 0.36 eV off, which is worse than the 0.26 eV of predicting none, and had the right sign in only 7 of 18 pairs that differ by 0.2 eV or more. Three of the nitrides, including the worst miss, had an amorphous layer at the interface, which the calculation lacks, but it fails without them too. SiGe and interface energies are unchecked. So these values are this method's, and aren't known to be a real contact's.", "properties": {}}, "notes": ["every interface is clean and at 0 K; the search lets the outer 3 to 4 Å of each crystal mix, which for a reactive metal can take up most or all of the contact, as that may be only 11 Å thick", "the search is short and can miss the lowest arrangement, and the barriers have no image lowering or band bending", "the k-mesh is shifted to leave out the zone's centre, so states at a band's very edge aren't sampled; a negative barrier means that the Fermi level lies in the band, and its size is rough", "VASP supplied the band edges' small steps from the k-mesh to the true extrema, and the spin–orbit shift", "SiGe is an ordered crystal, which stands for the alloy with equal parts"], "caution": "Some of these results are doubtful; see the notes after them.", "electron_barrier_eV": 0.74, "hole_barrier_eV": 0.3, "hse06_band_gap_eV": 1.03, "interface_energy_J_per_m2": 0.48, "interface_energy_with_no_reservoir_J_per_m2": 0.98, "values_are": "means over the cells", "cells_without_a_result": 0, "barrier_standard_error_eV": 0.08, "barrier_standard_error_is": "from the 0.14 eV by which such a contact's cells usually scatter", "chemical_potentials_against_the_elements_eV": {"Si": 0.01, "Ge": 0.01, "Pd": -0.49, "Ga": -0.99}, "cells": [{"contact_face": "(100)", "contact_strains_percent": [0.5, -3.3], "area_angstrom2": 61.5, "formula": "Ga16Ge32Pd40Si34", "electron_barrier_eV": 0.75, "hole_barrier_eV": 0.28, "interface_energy_J_per_m2": 0.36, "depth_of_the_deepest_atom_whose_bonding_differs_from_the_bulks_angstrom": 4.1, "k_mesh": [4, 4, 1], "largest_force_eV_per_angstrom": 0.098, "relaxation_settled": true, "thickest_mixed_layer_angstrom": 0.8, "contact_atoms": 56, "contact_atoms_over_3.6_angstrom_from_the_semiconductors": 30, "structure_from_the_learned_potential": {"lattice_angstrom": [[7.841, 0.0, 0.0], [0.0, 7.841, 0.0], [-1.65, -1.976, 35.689]], "species": ["Pd", "Pd", "Pd", "Pd", "Ga", "Ga", "Ga", "Ga", "Pd", "Pd", "Pd", "Pd", "Pd", "Pd", "Si", "Si", "Pd", "Pd", "Ge", "Ge", "Ge", "Ge", "Si", "Si", "Si", "Si", "Ge", "Ge", "Ge", "Ge", "Si", "Si", "Si", "Si", "Ge", "Ge", "Ge", "Ge", "Si", "Si", "Si", "Si", "Ge", "Ge", "Ge", "Ge", "Si", "Si", "Si", "Si", "Ge", "Ge", "Ge", "Ge", "Si", "Si", "Si", "Si", "Ge", "Ge", "Ge", "Ge", "Si", "Si", "Si", "Si", "Ge", "Ge", "Ge", "Ge", "Si", "Si", "Si", "Si", "Ge", "Ge", "Ge", "Ge", "Pd", "Pd", "Si", "Si", "Si", "Si", "Pd", "Pd", "Pd", "Pd", "Pd", "Pd", "Ga", "Ga", "Ga", "Ga", "Pd", "Pd", "Pd", "Pd", "Pd", "Pd", "Pd", "Pd", "Ga", "Ga", "Ga", "Ga", "Pd", "Pd", "Pd", "Pd", "Pd", "Pd", "Pd", "Pd", "Ga", "Ga", "Ga", "Ga", "Pd", "Pd", "Pd", "Pd"], "cartesian_positions_angstrom": [[3.734, 7.849, -15.023], [3.737, 3.918, -15.024], [6.604, 7.846, -14.472], [6.603, 3.922, -14.47], [1.378, 3.922, -14.061], [1.379, 7.847, -14.054], [5.097, 5.886, -13.819], [5.097, 1.965, -13.82], [2.686, 1.964, -13.087], [2.684, 5.881, -13.095], [-0.177, 5.883, -12.871], [-0.176, 1.963, -12.87], [4.395, 7.843, -12.041], [4.398, 3.926, -12.041], [6.738, 3.924, -11.89], [6.736, 7.844, -11.892], [1.315, 3.923, -11.352], [1.314, 7.842, -11.351], [3.89, 5.885, -10.585], [3.89, 1.964, -10.586], [7.796, 5.884, -10.319], [7.798, 1.963, -10.318], [2.001, 5.881, -9.076], [2.002, 1.961, -9.076], [5.792, 1.964, -9.036], [5.792, 5.885, -9.035], [1.977, 7.842, -7.64], [1.977, 3.921, -7.64], [5.867, 7.844, -7.634], [5.867, 3.923, -7.635], [3.918, 3.921, -6.238], [3.918, 0.001, -6.238], [0.005, 3.921, -6.258], [0.005, 0.001, -6.258], [3.921, 5.881, -4.852], [3.921, 1.96, -4.852], [0.0, 5.881, -4.852], [0.0, 1.96, -4.852], [5.881, 1.96, -3.465], [5.881, 5.881, -3.465], [1.96, 1.96, -3.465], [1.96, 5.881, -3.465], [5.881, 3.921, -2.079], [5.881, 0.0, -2.079], [1.96, 3.921, -2.079], [1.96, 0.0, -2.079], [0.0, 0.0, -0.693], [0.0, 3.921, -0.693], [3.921, 0.0, -0.693], [3.921, 3.921, -0.693], [0.0, 1.96, 0.693], [0.0, 5.881, 0.693], [3.921, 1.96, 0.693], [3.921, 5.881, 0.693], [1.96, 5.881, 2.079], [1.96, 1.96, 2.079], [5.881, 5.881, 2.079], [5.881, 1.96, 2.079], [1.96, 0.0, 3.465], [1.96, 3.921, 3.465], [5.881, 0.0, 3.465], [5.881, 3.921, 3.465], [3.921, 3.921, 4.852], [3.921, 0.0, 4.852], [7.841, 3.921, 4.852], [7.841, 0.0, 4.852], [3.903, 5.879, 6.221], [3.925, 1.96, 6.246], [7.847, 5.878, 6.242], [7.848, 1.961, 6.265], [1.981, 1.988, 7.662], [1.968, 5.878, 7.648], [5.856, 5.854, 7.634], [5.865, 1.937, 7.691], [1.97, 7.846, 8.999], [6.367, 3.92, 9.005], [6.212, 7.786, 9.05], [2.113, 3.947, 9.072], [4.595, 5.752, 9.754], [4.874, 2.023, 9.998], [0.268, 7.813, 10.693], [0.342, 3.939, 10.698], [3.664, -0.001, 10.665], [3.631, 3.892, 11.004], [5.892, 7.726, 11.626], [5.984, 4.018, 11.625], [3.126, 1.844, 12.135], [3.193, 5.976, 12.139], [0.196, 1.943, 12.138], [0.266, 5.887, 12.208], [5.634, 1.948, 13.146], [5.671, 5.874, 13.3], [1.634, 3.899, 13.226], [1.627, 0.0, 13.296], [4.112, 3.902, 13.79], [4.128, -0.001, 13.917], [7.114, 0.02, 14.269], [7.134, 3.887, 14.27], [2.138, 1.978, 14.858], [2.141, 5.843, 14.845], [5.071, 1.972, 15.634], [5.037, 5.851, 15.699], [7.58, 1.952, 15.906], [7.57, 5.873, 15.868], [3.65, 0.007, 16.363], [3.607, 3.896, 16.287], [1.154, -0.015, 16.587], [1.129, 3.916, 16.618], [6.182, -0.002, 17.234], [6.176, 3.902, 17.257], [2.919, 1.961, 17.781], [2.919, 5.862, 17.772], [0.1, 1.945, 18.434], [0.094, 5.872, 18.417], [5.438, 1.949, 18.68], [5.439, 5.871, 18.671], [1.511, -0.015, 19.114], [1.506, 3.913, 19.134], [4.036, -0.014, 19.384], [4.035, 3.911, 19.395], [6.904, -0.016, 20.136], [6.906, 3.913, 20.14]]}, "structure_relaxed_in_r2scan": {"lattice_angstrom": [[7.841, 0.0, 0.0], [0.0, 7.841, 0.0], [-1.438, -1.97, 35.822]], "species": ["Pd", "Pd", "Pd", "Pd", "Ga", "Ga", "Ga", "Ga", "Pd", "Pd", "Pd", "Pd", "Pd", "Pd", "Si", "Si", "Pd", "Pd", "Ge", "Ge", "Ge", "Ge", "Si", "Si", "Si", "Si", "Ge", "Ge", "Ge", "Ge", "Si", "Si", "Si", "Si", "Ge", "Ge", "Ge", "Ge", "Si", "Si", "Si", "Si", "Ge", "Ge", "Ge", "Ge", "Si", "Si", "Si", "Si", "Ge", "Ge", "Ge", "Ge", "Si", "Si", "Si", "Si", "Ge", "Ge", "Ge", "Ge", "Si", "Si", "Si", "Si", "Ge", "Ge", "Ge", "Ge", "Si", "Si", "Si", "Si", "Ge", "Ge", "Ge", "Ge", "Pd", "Pd", "Si", "Si", "Si", "Si", "Pd", "Pd", "Pd", "Pd", "Pd", "Pd", "Ga", "Ga", "Ga", "Ga", "Pd", "Pd", "Pd", "Pd", "Pd", "Pd", "Pd", "Pd", "Ga", "Ga", "Ga", "Ga", "Pd", "Pd", "Pd", "Pd", "Pd", "Pd", "Pd", "Pd", "Ga", "Ga", "Ga", "Ga", "Pd", "Pd", "Pd", "Pd"], "cartesian_positions_angstrom": [[3.505, 7.844, -15.135], [3.506, 3.921, -15.135], [6.39, 7.844, -14.579], [6.392, 3.921, -14.579], [1.196, 3.92, -14.216], [1.196, 7.844, -14.214], [4.843, 5.882, -13.965], [4.843, 1.962, -13.967], [2.482, 1.963, -13.104], [2.481, 5.881, -13.106], [-0.377, 5.882, -12.986], [-0.376, 1.961, -12.985], [4.227, 7.841, -12.081], [4.229, 3.921, -12.081], [6.536, 3.922, -12.067], [6.534, 7.842, -12.068], [1.031, 3.923, -11.532], [1.03, 7.842, -11.532], [3.955, 5.881, -10.571], [3.956, 1.96, -10.571], [7.908, 5.882, -10.32], [7.91, 1.962, -10.32], [2.087, 5.881, -9.033], [2.088, 1.96, -9.032], [5.865, 1.961, -9.046], [5.864, 5.882, -9.046], [2.025, 7.841, -7.617], [2.025, 3.92, -7.617], [5.913, 7.842, -7.645], [5.913, 3.921, -7.645], [3.967, 3.921, -6.229], [3.967, 0.0, -6.229], [0.035, 3.921, -6.252], [0.035, 0.0, -6.252], [3.921, 5.881, -4.852], [3.921, 1.96, -4.852], [0.0, 5.881, -4.852], [0.0, 1.96, -4.852], [5.881, 1.96, -3.465], [5.881, 5.881, -3.465], [1.96, 1.96, -3.465], [1.96, 5.881, -3.465], [5.881, 3.921, -2.079], [5.881, 0.0, -2.079], [1.96, 3.921, -2.079], [1.96, 0.0, -2.079], [0.0, 0.0, -0.693], [0.0, 3.921, -0.693], [3.921, 0.0, -0.693], [3.921, 3.921, -0.693], [0.0, 1.96, 0.693], [0.0, 5.881, 0.693], [3.921, 1.96, 0.693], [3.921, 5.881, 0.693], [1.96, 5.881, 2.079], [1.96, 1.96, 2.079], [5.881, 5.881, 2.079], [5.881, 1.96, 2.079], [1.96, 0.0, 3.465], [1.96, 3.921, 3.465], [5.881, 0.0, 3.465], [5.881, 3.921, 3.465], [3.921, 3.921, 4.852], [3.921, 0.0, 4.852], [7.841, 3.921, 4.852], [7.841, 0.0, 4.852], [3.917, 5.881, 6.234], [3.916, 1.96, 6.233], [7.855, 5.879, 6.265], [7.855, 1.961, 6.264], [1.979, 1.962, 7.651], [1.98, 5.875, 7.652], [5.856, 5.877, 7.661], [5.856, 1.961, 7.657], [2.061, 7.84, 9.021], [6.395, 3.916, 9.044], [6.375, 7.84, 9.05], [2.086, 3.917, 9.036], [4.965, 5.866, 9.94], [4.937, 1.966, 9.92], [0.377, 7.837, 10.704], [0.388, 3.915, 10.701], [3.764, -0.007, 10.69], [3.757, 3.918, 10.751], [6.013, 7.838, 11.689], [6.026, 3.913, 11.687], [3.184, 1.931, 12.041], [3.184, 5.899, 12.039], [0.26, 1.954, 12.174], [0.26, 5.876, 12.174], [5.641, 1.953, 13.256], [5.645, 5.876, 13.258], [1.63, 3.913, 13.258], [1.635, -0.005, 13.269], [4.081, 3.916, 13.806], [4.085, -0.008, 13.842], [7.128, -0.004, 14.3], [7.126, 3.911, 14.303], [2.126, 1.96, 14.828], [2.124, 5.867, 14.826], [5.017, 1.96, 15.652], [5.014, 5.867, 15.657], [7.553, 1.951, 15.924], [7.551, 5.876, 15.918], [3.621, -0.006, 16.321], [3.601, 3.912, 16.29], [1.142, -0.009, 16.588], [1.129, 3.914, 16.595], [6.152, -0.007, 17.235], [6.15, 3.912, 17.244], [2.922, 1.958, 17.793], [2.923, 5.867, 17.793], [0.097, 1.95, 18.433], [0.096, 5.874, 18.429], [5.428, 1.952, 18.672], [5.428, 5.873, 18.67], [1.501, -0.009, 19.126], [1.5, 3.913, 19.131], [4.036, -0.008, 19.412], [4.037, 3.912, 19.418], [6.874, -0.01, 20.14], [6.88, 3.914, 20.144]]}}, {"contact_face": "(001)", "contact_strains_percent": [6.1, -3.3], "area_angstrom2": 92.2, "formula": "Ga27Ge48Pd66Si54", "electron_barrier_eV": 0.73, "hole_barrier_eV": 0.31, "interface_energy_J_per_m2": 0.41, "rough_electron_barriers_at_the_semiconductors_upper_and_lower_faces_from_the_field_in_its_middle_eV": [0.59, 0.86], "k_mesh": [4, 2, 1], "largest_force_eV_per_angstrom": 0.105, "relaxation_settled": true, "thickest_mixed_layer_angstrom": 1.6, "contact_atoms": 93, "contact_atoms_over_3.6_angstrom_from_the_semiconductors": 55, "structure_from_the_learned_potential": {"lattice_angstrom": [[7.841, 0.0, 0.0], [0.0, 11.762, 0.0], [0.2, -1.884, 38.303]], "species": ["Ga", "Ga", "Ga", "Ga", "Pd", "Pd", "Pd", "Pd", "Pd", "Pd", "Pd", "Pd", "Ga", "Ga", "Ga", "Si", "Pd", "Pd", "Pd", "Pd", "Pd", "Pd", "Pd", "Pd", "Si", "Si", "Si", "Si", "Si", "Ge", "Ge", "Ge", "Ge", "Ge", "Ge", "Si", "Si", "Si", "Si", "Si", "Si", "Ge", "Ge", "Ge", "Ge", "Ge", "Ge", "Si", "Si", "Si", "Si", "Si", "Si", "Ge", "Ge", "Ge", "Ge", "Ge", "Ge", "Si", "Si", "Si", "Si", "Si", "Si", "Ge", "Ge", "Ge", "Ge", "Ge", "Ge", "Si", "Si", "Si", "Si", "Si", "Si", "Ge", "Ge", "Ge", "Ge", "Ge", "Ge", "Si", "Si", "Si", "Si", "Si", "Si", "Ge", "Ge", "Ge", "Ge", "Ge", "Ge", "Si", "Si", "Si", "Si", "Si", "Si", "Ge", "Ge", "Ge", "Ge", "Ge", "Ge", "Si", "Si", "Si", "Si", "Si", "Si", "Ge", "Ge", "Ge", "Ge", "Ge", "Ge", "Pd", "Pd", "Si", "Si", "Pd", "Pd", "Si", "Si", "Pd", "Pd", "Si", "Si", "Pd", "Pd", "Pd", "Pd", "Ga", "Ga", "Ga", "Ga", "Pd", "Pd", "Pd", "Pd", "Pd", "Pd", "Pd", "Pd", "Ga", "Ga", "Ga", "Ga", "Pd", "Pd", "Pd", "Pd", "Pd", "Pd", "Pd", "Pd", "Ga", "Ga", "Ga", "Ga", "Pd", "Pd", "Pd", "Pd", "Pd", "Pd", "Pd", "Pd", "Ga", "Ga", "Ga", "Ga", "Pd", "Pd", "Pd", "Pd", "Pd", "Pd", "Pd", "Pd", "Ga", "Ga", "Ga", "Ga", "Pd", "Pd", "Pd", "Pd", "Pd", "Pd", "Pd", "Pd"], "cartesian_positions_angstrom": [[5.582, 0.316, -15.816], [1.874, 0.278, -15.809], [1.833, 6.186, -15.712], [5.595, 6.153, -15.701], [5.684, 8.692, -15.339], [1.779, 8.706, -15.334], [1.746, 2.765, -15.336], [5.675, 2.802, -15.291], [7.625, 6.893, -14.482], [7.65, 0.845, -14.519], [3.729, 1.142, -14.184], [3.728, 6.854, -14.033], [3.639, 3.734, -14.023], [7.655, 9.565, -14.04], [3.751, 9.416, -13.958], [7.664, 3.277, -13.976], [1.449, 4.957, -13.409], [1.884, 11.033, -13.39], [5.628, 11.062, -13.39], [5.986, 4.919, -13.324], [1.334, 8.227, -12.394], [1.317, 1.99, -12.404], [6.242, 2.083, -12.352], [6.17, 8.264, -12.353], [7.649, 6.386, -12.183], [7.691, 0.04, -12.171], [3.78, 0.073, -11.985], [3.737, 7.78, -11.784], [4.274, 3.983, -11.734], [7.831, 9.791, -10.703], [3.897, 9.856, -10.506], [3.943, 1.966, -10.44], [7.836, 2.703, -10.348], [3.935, 5.88, -10.318], [0.006, 5.234, -10.148], [5.916, 9.799, -9.169], [1.894, 9.819, -9.149], [1.949, 2.031, -9.055], [5.91, 1.994, -9.028], [1.977, 5.82, -8.938], [5.88, 5.84, -8.919], [1.93, 11.769, -7.708], [5.926, 11.739, -7.697], [1.934, 7.879, -7.687], [5.904, 7.886, -7.67], [2.001, 3.898, -7.542], [5.832, 3.893, -7.545], [3.924, 0.003, -6.302], [3.917, 3.91, -6.166], [3.916, 7.856, -6.281], [0.007, 0.003, -6.258], [-0.006, 3.913, -6.224], [0.002, 7.853, -6.252], [3.921, 1.96, -4.852], [3.921, 5.881, -4.852], [3.921, 9.802, -4.852], [0.0, 1.96, -4.852], [0.0, 5.881, -4.852], [0.0, 9.802, -4.852], [5.881, 9.802, -3.465], [5.881, 1.96, -3.465], [5.881, 5.881, -3.465], [1.96, 9.802, -3.465], [1.96, 1.96, -3.465], [1.96, 5.881, -3.465], [5.881, 0.0, -2.079], [5.881, 3.921, -2.079], [5.881, 7.841, -2.079], [1.96, 0.0, -2.079], [1.96, 3.921, -2.079], [1.96, 7.841, -2.079], [0.0, 7.841, -0.693], [0.0, 0.0, -0.693], [0.0, 3.921, -0.693], [3.921, 7.841, -0.693], [3.921, 0.0, -0.693], [3.921, 3.921, -0.693], [0.0, 9.802, 0.693], [0.0, 1.96, 0.693], [0.0, 5.881, 0.693], [3.921, 9.802, 0.693], [3.921, 1.96, 0.693], [3.921, 5.881, 0.693], [1.96, 5.881, 2.079], [1.96, 9.802, 2.079], [1.96, 1.96, 2.079], [5.881, 5.881, 2.079], [5.881, 9.802, 2.079], [5.881, 1.96, 2.079], [1.96, 7.841, 3.465], [1.96, 0.0, 3.465], [1.96, 3.921, 3.465], [5.881, 7.841, 3.465], [5.881, 0.0, 3.465], [5.881, 3.921, 3.465], [3.921, 3.921, 4.852], [3.921, 7.841, 4.852], [3.921, 0.0, 4.852], [7.841, 3.921, 4.852], [7.841, 7.841, 4.852], [7.841, 0.0, 4.852], [3.921, 5.867, 6.297], [3.922, 9.774, 6.223], [3.921, 1.995, 6.238], [7.842, 5.867, 6.296], [7.843, 9.774, 6.223], [7.842, 1.995, 6.238], [5.882, 9.757, 7.595], [1.962, 9.757, 7.596], [5.881, 1.973, 7.603], [1.96, 1.973, 7.603], [5.881, 5.951, 7.686], [1.96, 5.952, 7.686], [5.883, 11.73, 8.842], [1.963, 11.73, 8.842], [5.88, 7.962, 9.162], [1.957, 7.962, 9.162], [1.963, 3.14, 9.726], [5.883, 3.14, 9.726], [1.962, 5.591, 10.053], [5.883, 5.591, 10.053], [0.001, 0.215, 10.199], [3.921, 0.216, 10.199], [3.921, 7.686, 10.783], [7.841, 7.686, 10.786], [3.923, 4.866, 11.221], [0.002, 4.861, 11.216], [3.923, 2.341, 11.223], [0.002, 2.339, 11.224], [3.921, 9.968, 11.295], [0.001, 9.967, 11.298], [1.962, 4.003, 12.419], [5.883, 4.004, 12.419], [1.961, 9.452, 12.435], [5.879, 9.451, 12.435], [5.88, 7.03, 12.723], [1.964, 7.03, 12.723], [5.884, 1.464, 12.78], [1.963, 1.464, 12.779], [3.924, 11.616, 13.069], [0.003, 11.616, 13.071], [0.001, 5.664, 13.482], [3.921, 5.659, 13.491], [3.922, 2.717, 14.192], [0.001, 2.72, 14.193], [-0.001, 8.538, 14.211], [3.92, 8.538, 14.218], [1.965, 4.212, 14.942], [1.962, 10.178, 14.8], [5.879, 4.212, 14.942], [5.879, 10.178, 14.799], [1.96, 0.943, 15.213], [1.962, 6.791, 15.258], [5.882, 0.942, 15.214], [5.88, 6.791, 15.258], [0.001, 4.977, 16.286], [-0.0, 10.89, 16.159], [3.921, 4.973, 16.304], [3.921, 10.895, 16.164], [0.001, 1.654, 16.63], [0.001, 7.538, 16.622], [3.922, 1.656, 16.628], [3.922, 7.53, 16.634], [1.959, 3.193, 17.299], [1.964, 9.109, 17.194], [5.882, 3.194, 17.298], [5.878, 9.109, 17.193], [1.958, 0.274, 18.076], [1.96, 6.142, 18.112], [5.885, 0.275, 18.082], [5.883, 6.141, 18.111], [0.001, 4.59, 18.733], [0.002, 10.463, 18.633], [3.921, 4.601, 18.769], [3.923, 10.474, 18.64], [-0.004, 2.048, 19.11], [0.002, 7.932, 19.066], [3.925, 2.044, 19.108], [3.923, 7.928, 19.082], [1.947, 3.862, 20.136], [1.967, 9.753, 20.044], [5.894, 3.868, 20.139], [5.879, 9.754, 20.042], [1.953, 1.325, 20.49], [1.969, 7.213, 20.49], [5.891, 1.332, 20.518], [5.881, 7.209, 20.488], [0.007, 5.684, 21.085], [-0.0, 11.534, 21.046], [3.923, 5.628, 21.18], [3.924, 11.524, 21.095], [-0.007, 2.686, 22.059], [0.0, 8.604, 21.87], [3.909, 2.706, 21.942], [3.937, 8.566, 21.923]]}, "structure_relaxed_in_r2scan": {"lattice_angstrom": [[7.841, 0.0, 0.0], [0.0, 11.762, 0.0], [0.194, -1.875, 38.288]], "species": ["Ga", "Ga", "Ga", "Ga", "Pd", "Pd", "Pd", "Pd", "Pd", "Pd", "Pd", "Pd", "Ga", "Ga", "Ga", "Si", "Pd", "Pd", "Pd", "Pd", "Pd", "Pd", "Pd", "Pd", "Si", "Si", "Si", "Si", "Si", "Ge", "Ge", "Ge", "Ge", "Ge", "Ge", "Si", "Si", "Si", "Si", "Si", "Si", "Ge", "Ge", "Ge", "Ge", "Ge", "Ge", "Si", "Si", "Si", "Si", "Si", "Si", "Ge", "Ge", "Ge", "Ge", "Ge", "Ge", "Si", "Si", "Si", "Si", "Si", "Si", "Ge", "Ge", "Ge", "Ge", "Ge", "Ge", "Si", "Si", "Si", "Si", "Si", "Si", "Ge", "Ge", "Ge", "Ge", "Ge", "Ge", "Si", "Si", "Si", "Si", "Si", "Si", "Ge", "Ge", "Ge", "Ge", "Ge", "Ge", "Si", "Si", "Si", "Si", "Si", "Si", "Ge", "Ge", "Ge", "Ge", "Ge", "Ge", "Si", "Si", "Si", "Si", "Si", "Si", "Ge", "Ge", "Ge", "Ge", "Ge", "Ge", "Pd", "Pd", "Si", "Si", "Pd", "Pd", "Si", "Si", "Pd", "Pd", "Si", "Si", "Pd", "Pd", "Pd", "Pd", "Ga", "Ga", "Ga", "Ga", "Pd", "Pd", "Pd", "Pd", "Pd", "Pd", "Pd", "Pd", "Ga", "Ga", "Ga", "Ga", "Pd", "Pd", "Pd", "Pd", "Pd", "Pd", "Pd", "Pd", "Ga", "Ga", "Ga", "Ga", "Pd", "Pd", "Pd", "Pd", "Pd", "Pd", "Pd", "Pd", "Ga", "Ga", "Ga", "Ga", "Pd", "Pd", "Pd", "Pd", "Pd", "Pd", "Pd", "Pd", "Ga", "Ga", "Ga", "Ga", "Pd", "Pd", "Pd", "Pd", "Pd", "Pd", "Pd", "Pd"], "cartesian_positions_angstrom": [[5.575, 0.298, -15.794], [1.882, 0.256, -15.784], [1.845, 6.172, -15.728], [5.584, 6.14, -15.719], [5.679, 8.68, -15.312], [1.786, 8.698, -15.314], [1.744, 2.742, -15.311], [5.68, 2.789, -15.274], [7.631, 6.876, -14.507], [7.648, 0.834, -14.511], [3.737, 1.142, -14.16], [3.726, 6.856, -14.061], [3.637, 3.738, -14.015], [7.66, 9.569, -14.032], [3.748, 9.423, -13.957], [7.659, 3.273, -13.975], [1.442, 4.934, -13.409], [1.885, 11.041, -13.321], [5.634, 11.057, -13.33], [5.99, 4.911, -13.326], [1.345, 8.187, -12.403], [1.31, 2.011, -12.397], [6.241, 2.114, -12.339], [6.166, 8.214, -12.38], [7.656, 6.363, -12.202], [7.688, 0.059, -12.167], [3.777, 0.076, -11.969], [3.753, 7.761, -11.814], [4.297, 3.96, -11.727], [7.822, 9.77, -10.733], [3.894, 9.851, -10.519], [3.935, 1.95, -10.433], [7.816, 2.715, -10.354], [3.939, 5.868, -10.338], [0.008, 5.24, -10.133], [5.914, 9.804, -9.162], [1.888, 9.821, -9.15], [1.925, 2.024, -9.053], [5.909, 1.99, -9.013], [1.987, 5.83, -8.937], [5.872, 5.854, -8.916], [1.928, 11.763, -7.706], [5.928, 11.736, -7.69], [1.936, 7.881, -7.684], [5.902, 7.89, -7.665], [1.999, 3.899, -7.55], [5.828, 3.899, -7.551], [3.925, 0.005, -6.299], [3.916, 3.91, -6.166], [3.916, 7.857, -6.279], [0.008, 0.0, -6.252], [-0.007, 3.912, -6.226], [0.002, 7.854, -6.251], [3.921, 1.96, -4.852], [3.921, 5.881, -4.852], [3.921, 9.802, -4.852], [0.0, 1.96, -4.852], [0.0, 5.881, -4.852], [0.0, 9.802, -4.852], [5.881, 9.802, -3.465], [5.881, 1.96, -3.465], [5.881, 5.881, -3.465], [1.96, 9.802, -3.465], [1.96, 1.96, -3.465], [1.96, 5.881, -3.465], [5.881, 0.0, -2.079], [5.881, 3.921, -2.079], [5.881, 7.841, -2.079], [1.96, 0.0, -2.079], [1.96, 3.921, -2.079], [1.96, 7.841, -2.079], [0.0, 7.841, -0.693], [0.0, 0.0, -0.693], [0.0, 3.921, -0.693], [3.921, 7.841, -0.693], [3.921, 0.0, -0.693], [3.921, 3.921, -0.693], [0.0, 9.802, 0.693], [0.0, 1.96, 0.693], [0.0, 5.881, 0.693], [3.921, 9.802, 0.693], [3.921, 1.96, 0.693], [3.921, 5.881, 0.693], [1.96, 5.881, 2.079], [1.96, 9.802, 2.079], [1.96, 1.96, 2.079], [5.881, 5.881, 2.079], [5.881, 9.802, 2.079], [5.881, 1.96, 2.079], [1.96, 7.841, 3.465], [1.96, 0.0, 3.465], [1.96, 3.921, 3.465], [5.881, 7.841, 3.465], [5.881, 0.0, 3.465], [5.881, 3.921, 3.465], [3.921, 3.921, 4.852], [3.921, 7.841, 4.852], [3.921, 0.0, 4.852], [7.841, 3.921, 4.852], [7.841, 7.841, 4.852], [7.841, 0.0, 4.852], [3.92, 5.865, 6.317], [3.92, 9.774, 6.229], [3.92, 2.002, 6.233], [7.84, 5.866, 6.317], [7.841, 9.773, 6.229], [7.841, 2.003, 6.234], [5.88, 9.773, 7.598], [1.96, 9.773, 7.598], [5.881, 2.0, 7.592], [1.96, 2.001, 7.592], [5.879, 5.903, 7.726], [1.959, 5.904, 7.726], [5.88, 11.759, 8.836], [1.96, 11.759, 8.837], [5.881, 7.98, 9.15], [1.955, 7.98, 9.151], [1.958, 3.228, 9.69], [5.878, 3.229, 9.688], [1.96, 5.675, 10.128], [5.878, 5.675, 10.128], [-0.001, 0.226, 10.184], [3.92, 0.227, 10.182], [3.919, 7.677, 10.804], [7.839, 7.672, 10.802], [3.919, 4.817, 11.172], [-0.002, 4.813, 11.16], [3.92, 2.346, 11.206], [-0.002, 2.343, 11.206], [3.922, 9.955, 11.216], [-0.0, 9.947, 11.215], [1.957, 3.967, 12.403], [5.882, 3.969, 12.404], [1.961, 9.442, 12.343], [5.881, 9.439, 12.343], [5.878, 7.02, 12.729], [1.964, 7.024, 12.729], [5.878, 1.438, 12.77], [1.964, 1.436, 12.767], [3.923, 11.566, 13.017], [0.0, 11.572, 12.999], [0.002, 5.626, 13.42], [3.919, 5.613, 13.435], [3.92, 2.709, 14.177], [0.001, 2.713, 14.184], [-0.0, 8.53, 14.131], [3.921, 8.53, 14.139], [1.968, 4.217, 14.922], [1.964, 10.135, 14.764], [5.876, 4.217, 14.92], [5.877, 10.136, 14.762], [1.959, 0.92, 15.188], [1.962, 6.792, 15.239], [5.881, 0.92, 15.191], [5.88, 6.791, 15.238], [0.002, 4.989, 16.249], [-0.001, 10.874, 16.123], [3.922, 4.987, 16.277], [3.92, 10.885, 16.134], [0.001, 1.622, 16.62], [-0.0, 7.551, 16.588], [3.921, 1.634, 16.611], [3.921, 7.541, 16.6], [1.958, 3.186, 17.262], [1.962, 9.122, 17.19], [5.887, 3.186, 17.255], [5.878, 9.122, 17.184], [1.952, 0.269, 18.053], [1.96, 6.138, 18.091], [5.892, 0.267, 18.059], [5.886, 6.14, 18.092], [0.001, 4.583, 18.702], [0.001, 10.458, 18.622], [3.922, 4.588, 18.742], [3.922, 10.476, 18.628], [-0.003, 2.047, 19.102], [0.003, 7.931, 19.053], [3.926, 2.043, 19.091], [3.923, 7.928, 19.07], [1.947, 3.862, 20.114], [1.97, 9.748, 20.053], [5.893, 3.867, 20.114], [5.873, 9.746, 20.046], [1.955, 1.325, 20.482], [1.964, 7.197, 20.474], [5.886, 1.33, 20.505], [5.881, 7.192, 20.477], [0.004, 5.685, 21.072], [-0.004, 11.535, 21.054], [3.921, 5.63, 21.16], [3.922, 11.525, 21.114], [-0.01, 2.673, 22.057], [-0.007, 8.592, 21.862], [3.906, 2.678, 21.934], [3.932, 8.544, 21.901]]}}, {"contact_face": "(001)", "contact_strains_percent": [2.6, 0.1], "area_angstrom2": 92.2, "formula": "Ga32Ge50Pd75Si49", "electron_barrier_eV": 0.74, "hole_barrier_eV": 0.3, "interface_energy_J_per_m2": 0.67, "rough_electron_barriers_at_the_semiconductors_upper_and_lower_faces_from_the_field_in_its_middle_eV": [0.79, 0.69], "depth_of_the_deepest_atom_whose_bonding_differs_from_the_bulks_angstrom": 4.2, "k_mesh": [6, 2, 1], "largest_force_eV_per_angstrom": 0.077, "relaxation_settled": true, "thickest_mixed_layer_angstrom": 1.6, "contact_atoms": 107, "contact_atoms_over_3.6_angstrom_from_the_semiconductors": 72, "structure_from_the_learned_potential": {"lattice_angstrom": [[3.921, 3.921, 0.0], [-11.762, 11.762, 0.0], [-4.922, 4.487, 39.722]], "species": ["Ga", "Ga", "Ga", "Ga", "Pd", "Pd", "Pd", "Pd", "Pd", "Pd", "Pd", "Pd", "Ga", "Ga", "Ga", "Ga", "Pd", "Pd", "Pd", "Pd", "Pd", "Pd", "Pd", "Pd", "Si", "Ge", "Ge", "Ge", "Pd", "Si", "Ge", "Si", "Si", "Si", "Si", "Si", "Ge", "Ge", "Ge", "Ge", "Ge", "Ge", "Si", "Si", "Si", "Si", "Si", "Si", "Ge", "Ge", "Ge", "Ge", "Ge", "Ge", "Si", "Si", "Si", "Si", "Si", "Si", "Ge", "Ge", "Ge", "Ge", "Ge", "Ge", "Si", "Si", "Si", "Si", "Si", "Si", "Ge", "Ge", "Ge", "Ge", "Ge", "Ge", "Si", "Si", "Si", "Si", "Si", "Si", "Ge", "Ge", "Ge", "Ge", "Ge", "Ge", "Si", "Si", "Si", "Si", "Si", "Si", "Ge", "Ge", "Ge", "Ge", "Ge", "Ge", "Si", "Si", "Si", "Si", "Si", "Si", "Ge", "Ge", "Ge", "Ge", "Ge", "Ge", "Si", "Si", "Pd", "Si", "Si", "Ge", "Si", "Pd", "Pd", "Ge", "Ge", "Si", "Ge", "Pd", "Pd", "Pd", "Pd", "Pd", "Pd", "Pd", "Ga", "Ga", "Ga", "Ga", "Pd", "Pd", "Pd", "Pd", "Pd", "Pd", "Pd", "Pd", "Ga", "Ga", "Ga", "Ga", "Pd", "Pd", "Pd", "Pd", "Pd", "Pd", "Pd", "Pd", "Ga", "Ga", "Ga", "Ga", "Pd", "Pd", "Pd", "Pd", "Pd", "Pd", "Pd", "Pd", "Ga", "Ga", "Ga", "Ga", "Pd", "Pd", "Pd", "Pd", "Pd", "Pd", "Pd", "Pd", "Ga", "Ga", "Ga", "Ga", "Pd", "Pd", "Pd", "Pd", "Pd", "Pd", "Pd", "Pd", "Ga", "Ga", "Ga", "Ga", "Pd", "Pd", "Pd", "Pd", "Pd", "Pd", "Pd", "Pd"], "cartesian_positions_angstrom": [[-6.933, 9.517, -14.271], [-9.95, 12.48, -14.268], [-1.172, 3.591, -14.173], [-4.105, 6.582, -14.145], [-5.15, 11.324, -13.902], [0.692, 5.393, -13.862], [-8.117, 14.257, -13.88], [-2.256, 8.388, -13.733], [-7.952, 11.5, -13.035], [-2.191, 5.537, -12.913], [0.838, 2.686, -12.906], [-4.976, 8.598, -12.816], [2.679, 4.459, -12.617], [-0.276, 7.327, -12.587], [-6.112, 13.326, -12.622], [-3.137, 10.437, -12.492], [-7.647, 8.908, -11.803], [-10.53, 11.882, -11.773], [-1.878, 2.939, -11.526], [-4.867, 6.379, -11.112], [-5.765, 10.957, -11.048], [-0.032, 5.032, -10.957], [-8.336, 13.564, -10.92], [-2.015, 7.529, -10.758], [-8.236, 11.159, -10.733], [-2.866, 5.064, -10.596], [0.44, 2.495, -10.515], [-4.394, 8.834, -10.383], [2.805, 4.471, -10.119], [-8.757, 8.802, -9.59], [-10.402, 10.576, -9.552], [-2.261, 9.653, -9.267], [1.298, 6.007, -9.089], [-6.48, 9.633, -9.076], [-9.619, 13.933, -8.919], [-1.194, 5.881, -8.929], [-5.957, 7.667, -7.721], [-1.902, 7.852, -7.693], [-1.958, 3.949, -7.661], [-5.843, 11.553, -7.644], [1.972, 4.114, -7.563], [-9.863, 11.945, -7.593], [-7.842, 7.79, -6.225], [-7.837, 11.776, -6.292], [0.021, 7.888, -6.249], [-3.932, 7.802, -6.333], [-0.016, 0.053, -6.203], [-0.016, 3.897, -6.245], [-7.841, 9.802, -4.852], [-7.841, 13.722, -4.852], [-3.921, 5.881, -4.852], [-3.921, 9.802, -4.852], [0.0, 1.96, -4.852], [0.0, 5.881, -4.852], [-5.881, 5.881, -3.465], [-5.881, 9.802, -3.465], [1.96, 5.881, -3.465], [-1.96, 5.881, -3.465], [-9.802, 9.802, -3.465], [1.96, 1.96, -3.465], [-5.881, 7.841, -2.079], [-5.881, 11.762, -2.079], [-1.96, 3.921, -2.079], [-1.96, 7.841, -2.079], [-9.802, 11.762, -2.079], [1.96, 3.921, -2.079], [0.0, 7.841, -0.693], [-3.921, 7.841, -0.693], [0.0, 0.0, -0.693], [0.0, 3.921, -0.693], [-3.921, 11.762, -0.693], [-7.841, 11.762, -0.693], [-3.921, 5.881, 0.693], [-3.921, 9.802, 0.693], [0.0, 1.96, 0.693], [0.0, 5.881, 0.693], [-7.841, 9.802, 0.693], [-7.841, 13.722, 0.693], [1.96, 5.881, 2.079], [-1.96, 5.881, 2.079], [-9.802, 9.802, 2.079], [1.96, 1.96, 2.079], [-5.881, 5.881, 2.079], [-5.881, 9.802, 2.079], [-1.96, 3.921, 3.465], [-1.96, 7.841, 3.465], [-9.802, 11.762, 3.465], [1.96, 3.921, 3.465], [-5.881, 7.841, 3.465], [-5.881, 11.762, 3.465], [0.0, 0.0, 4.852], [0.0, 3.921, 4.852], [-3.921, 11.762, 4.852], [-7.841, 11.762, 4.852], [0.0, 7.841, 4.852], [-3.921, 7.841, 4.852], [0.0, 1.945, 6.234], [-0.013, 5.893, 6.199], [-7.859, 9.8, 6.289], [-7.765, 13.724, 6.202], [-3.945, 5.875, 6.284], [-3.917, 9.8, 6.259], [-9.723, 13.711, 7.519], [1.92, 5.868, 7.602], [-1.927, 5.854, 7.627], [-5.876, 9.842, 7.676], [-1.998, 9.744, 7.734], [-5.903, 13.67, 7.747], [1.878, 3.863, 8.908], [-6.06, 7.874, 8.98], [-9.766, 11.823, 8.97], [-1.801, 3.886, 8.979], [-1.879, 7.735, 9.106], [-6.006, 11.713, 9.218], [-0.083, 0.578, 10.098], [-3.73, 3.893, 10.372], [-7.942, 8.742, 10.418], [0.329, 2.947, 10.551], [-8.006, 11.228, 10.683], [-3.291, 7.377, 11.182], [-5.729, 8.021, 11.349], [-9.724, 12.936, 11.443], [-1.276, 4.375, 11.468], [0.601, 5.97, 11.853], [-7.985, 14.678, 11.917], [-5.367, 11.684, 12.053], [-2.357, 9.678, 12.049], [-0.839, 1.59, 12.318], [-3.867, 5.059, 12.419], [-9.348, 10.201, 12.43], [1.19, 3.513, 12.925], [-4.796, 9.501, 13.011], [-7.505, 12.3, 12.962], [-1.649, 6.68, 13.126], [-7.158, 9.918, 13.961], [-10.096, 12.887, 13.961], [-1.24, 4.138, 13.963], [-4.118, 7.112, 14.099], [0.901, 6.181, 14.279], [-5.035, 12.016, 14.379], [-7.978, 14.971, 14.312], [-2.142, 9.161, 14.398], [-6.17, 7.995, 15.276], [-0.305, 2.1, 15.223], [-9.134, 10.914, 15.256], [-3.234, 5.031, 15.274], [1.79, 4.169, 15.566], [-7.034, 12.997, 15.628], [-1.096, 7.135, 15.626], [-4.095, 10.073, 15.671], [-6.52, 10.59, 16.423], [-9.45, 13.521, 16.384], [-0.605, 4.712, 16.38], [-3.526, 7.666, 16.49], [-8.454, 8.637, 17.079], [-11.397, 11.568, 17.032], [-2.562, 2.757, 17.015], [-5.499, 5.718, 17.086], [-6.04, 8.122, 17.835], [-8.982, 11.053, 17.812], [-0.14, 2.227, 17.777], [-3.08, 5.178, 17.815], [-4.237, 9.926, 18.173], [-7.172, 12.86, 18.148], [1.666, 4.036, 18.098], [-1.268, 6.981, 18.136], [-7.007, 10.096, 19.186], [-9.932, 13.031, 19.155], [-1.1, 4.207, 19.132], [-4.062, 7.15, 19.194], [-5.196, 11.912, 19.49], [-8.124, 14.844, 19.463], [0.718, 6.017, 19.429], [-2.246, 8.959, 19.47], [-6.695, 7.467, 20.259], [-9.626, 10.414, 20.25], [-0.791, 1.579, 20.208], [-3.737, 4.515, 20.221], [-4.74, 9.427, 20.922], [-7.658, 12.366, 20.929], [1.174, 3.536, 20.874], [-1.783, 6.48, 20.888], [-7.154, 9.945, 21.702], [-10.065, 12.881, 21.68], [-1.259, 4.047, 21.63], [-4.214, 7.008, 21.692], [-5.047, 12.058, 22.005], [-7.961, 14.982, 21.99], [0.855, 6.166, 21.936], [-2.106, 9.111, 21.972], [-6.2, 7.961, 23.028], [-9.126, 10.905, 23.033], [-0.294, 2.066, 22.964], [-3.242, 5.013, 22.964], [-4.09, 10.073, 23.33], [-7.013, 13.016, 23.394], [1.821, 4.184, 23.293], [-1.129, 7.139, 23.3], [-6.504, 10.595, 24.122], [-9.428, 13.531, 24.123], [-0.588, 4.727, 24.005], [-3.552, 7.641, 24.091], [-8.502, 8.632, 24.759], [-11.383, 11.564, 24.766], [-2.557, 2.757, 24.68], [-5.527, 5.686, 24.713]]}, "structure_relaxed_in_r2scan": {"lattice_angstrom": [[3.921, 3.921, 0.0], [-11.762, 11.762, 0.0], [-4.919, 4.58, 39.742]], "species": ["Ga", "Ga", "Ga", "Ga", "Pd", "Pd", "Pd", "Pd", "Pd", "Pd", "Pd", "Pd", "Ga", "Ga", "Ga", "Ga", "Pd", "Pd", "Pd", "Pd", "Pd", "Pd", "Pd", "Pd", "Si", "Ge", "Ge", "Ge", "Pd", "Si", "Ge", "Si", "Si", "Si", "Si", "Si", "Ge", "Ge", "Ge", "Ge", "Ge", "Ge", "Si", "Si", "Si", "Si", "Si", "Si", "Ge", "Ge", "Ge", "Ge", "Ge", "Ge", "Si", "Si", "Si", "Si", "Si", "Si", "Ge", "Ge", "Ge", "Ge", "Ge", "Ge", "Si", "Si", "Si", "Si", "Si", "Si", "Ge", "Ge", "Ge", "Ge", "Ge", "Ge", "Si", "Si", "Si", "Si", "Si", "Si", "Ge", "Ge", "Ge", "Ge", "Ge", "Ge", "Si", "Si", "Si", "Si", "Si", "Si", "Ge", "Ge", "Ge", "Ge", "Ge", "Ge", "Si", "Si", "Si", "Si", "Si", "Si", "Ge", "Ge", "Ge", "Ge", "Ge", "Ge", "Si", "Si", "Pd", "Si", "Si", "Ge", "Si", "Pd", "Pd", "Ge", "Ge", "Si", "Ge", "Pd", "Pd", "Pd", "Pd", "Pd", "Pd", "Pd", "Ga", "Ga", "Ga", "Ga", "Pd", "Pd", "Pd", "Pd", "Pd", "Pd", "Pd", "Pd", "Ga", "Ga", "Ga", "Ga", "Pd", "Pd", "Pd", "Pd", "Pd", "Pd", "Pd", "Pd", "Ga", "Ga", "Ga", "Ga", "Pd", "Pd", "Pd", "Pd", "Pd", "Pd", "Pd", "Pd", "Ga", "Ga", "Ga", "Ga", "Pd", "Pd", "Pd", "Pd", "Pd", "Pd", "Pd", "Pd", "Ga", "Ga", "Ga", "Ga", "Pd", "Pd", "Pd", "Pd", "Pd", "Pd", "Pd", "Pd", "Ga", "Ga", "Ga", "Ga", "Pd", "Pd", "Pd", "Pd", "Pd", "Pd", "Pd", "Pd"], "cartesian_positions_angstrom": [[-6.909, 9.457, -14.276], [-9.938, 12.429, -14.235], [-1.13, 3.555, -14.188], [-4.067, 6.592, -14.21], [-5.142, 11.236, -13.931], [0.69, 5.361, -13.883], [-8.111, 14.189, -13.886], [-2.243, 8.327, -13.769], [-7.953, 11.406, -12.99], [-2.22, 5.478, -12.931], [0.851, 2.644, -12.871], [-4.953, 8.552, -12.777], [2.689, 4.4, -12.651], [-0.294, 7.28, -12.592], [-6.141, 13.212, -12.639], [-3.109, 10.368, -12.567], [-7.666, 8.789, -11.827], [-10.549, 11.812, -11.727], [-1.887, 2.883, -11.537], [-4.865, 6.319, -11.113], [-5.782, 10.904, -11.03], [-0.084, 5.007, -10.952], [-8.317, 13.436, -10.827], [-2.078, 7.514, -10.799], [-8.247, 11.017, -10.711], [-2.833, 5.025, -10.586], [0.418, 2.392, -10.501], [-4.414, 8.848, -10.32], [2.688, 4.406, -10.149], [-8.694, 8.786, -9.591], [-10.452, 10.514, -9.508], [-2.261, 9.636, -9.245], [1.269, 6.019, -9.105], [-6.51, 9.724, -9.01], [-9.662, 13.881, -8.865], [-1.204, 5.923, -8.915], [-5.924, 7.668, -7.736], [-1.89, 7.881, -7.638], [-1.967, 3.96, -7.676], [-5.844, 11.6, -7.612], [1.964, 4.113, -7.57], [-9.9, 11.912, -7.567], [-7.817, 7.805, -6.222], [-7.858, 11.784, -6.279], [0.035, 7.889, -6.22], [-3.922, 7.806, -6.309], [-0.039, 0.045, -6.176], [-0.023, 3.897, -6.245], [-7.841, 9.802, -4.852], [-7.841, 13.722, -4.852], [-3.921, 5.881, -4.852], [-3.921, 9.802, -4.852], [0.0, 1.96, -4.852], [0.0, 5.881, -4.852], [-5.881, 5.881, -3.465], [-5.881, 9.802, -3.465], [1.96, 5.881, -3.465], [-1.96, 5.881, -3.465], [-9.802, 9.802, -3.465], [1.96, 1.96, -3.465], [-5.881, 7.841, -2.079], [-5.881, 11.762, -2.079], [-1.96, 3.921, -2.079], [-1.96, 7.841, -2.079], [-9.802, 11.762, -2.079], [1.96, 3.921, -2.079], [0.0, 7.841, -0.693], [-3.921, 7.841, -0.693], [0.0, 0.0, -0.693], [0.0, 3.921, -0.693], [-3.921, 11.762, -0.693], [-7.841, 11.762, -0.693], [-3.921, 5.881, 0.693], [-3.921, 9.802, 0.693], [0.0, 1.96, 0.693], [0.0, 5.881, 0.693], [-7.841, 9.802, 0.693], [-7.841, 13.722, 0.693], [1.96, 5.881, 2.079], [-1.96, 5.881, 2.079], [-9.802, 9.802, 2.079], [1.96, 1.96, 2.079], [-5.881, 5.881, 2.079], [-5.881, 9.802, 2.079], [-1.96, 3.921, 3.465], [-1.96, 7.841, 3.465], [-9.802, 11.762, 3.465], [1.96, 3.921, 3.465], [-5.881, 7.841, 3.465], [-5.881, 11.762, 3.465], [0.0, 0.0, 4.852], [0.0, 3.921, 4.852], [-3.921, 11.762, 4.852], [-7.841, 11.762, 4.852], [0.0, 7.841, 4.852], [-3.921, 7.841, 4.852], [-0.003, 1.94, 6.235], [-0.01, 5.89, 6.19], [-7.854, 9.795, 6.285], [-7.77, 13.722, 6.193], [-3.938, 5.869, 6.275], [-3.918, 9.802, 6.253], [-9.721, 13.688, 7.508], [1.914, 5.83, 7.591], [-1.924, 5.828, 7.602], [-5.864, 9.824, 7.669], [-1.985, 9.738, 7.716], [-5.905, 13.654, 7.719], [1.902, 3.83, 8.906], [-6.06, 7.848, 8.981], [-9.729, 11.795, 8.956], [-1.866, 3.853, 8.955], [-1.904, 7.714, 9.053], [-5.968, 11.702, 9.201], [-0.062, 0.604, 10.048], [-3.797, 3.889, 10.353], [-7.9, 8.757, 10.428], [0.303, 2.939, 10.496], [-7.974, 11.251, 10.679], [-3.326, 7.444, 11.131], [-5.735, 7.973, 11.392], [-9.711, 12.958, 11.446], [-1.323, 4.364, 11.409], [0.567, 5.962, 11.854], [-8.03, 14.728, 11.936], [-5.384, 11.7, 11.996], [-2.436, 9.625, 12.002], [-0.811, 1.618, 12.318], [-3.866, 5.163, 12.346], [-9.375, 10.226, 12.398], [1.173, 3.566, 12.902], [-4.866, 9.528, 13.034], [-7.492, 12.298, 12.973], [-1.636, 6.678, 13.131], [-7.189, 9.945, 13.999], [-10.096, 12.954, 13.974], [-1.252, 4.171, 13.954], [-4.135, 7.133, 14.068], [0.926, 6.224, 14.255], [-5.03, 12.03, 14.341], [-7.957, 15.01, 14.314], [-2.145, 9.194, 14.376], [-6.149, 8.04, 15.289], [-0.303, 2.137, 15.251], [-9.128, 10.972, 15.254], [-3.238, 5.064, 15.266], [1.813, 4.219, 15.561], [-6.999, 13.062, 15.636], [-1.065, 7.176, 15.61], [-4.037, 10.137, 15.695], [-6.504, 10.633, 16.395], [-9.438, 13.559, 16.365], [-0.6, 4.748, 16.341], [-3.526, 7.686, 16.448], [-8.446, 8.682, 17.066], [-11.383, 11.605, 17.05], [-2.552, 2.795, 17.026], [-5.506, 5.75, 17.094], [-6.033, 8.142, 17.855], [-8.974, 11.098, 17.821], [-0.132, 2.261, 17.802], [-3.075, 5.217, 17.818], [-4.254, 9.938, 18.165], [-7.181, 12.884, 18.139], [1.656, 4.053, 18.081], [-1.28, 7.004, 18.113], [-7.019, 10.112, 19.184], [-9.943, 13.048, 19.171], [-1.11, 4.226, 19.143], [-4.077, 7.154, 19.211], [-5.224, 11.91, 19.472], [-8.158, 14.847, 19.465], [0.684, 6.013, 19.423], [-2.275, 8.944, 19.478], [-6.724, 7.467, 20.24], [-9.644, 10.413, 20.225], [-0.816, 1.59, 20.194], [-3.75, 4.513, 20.209], [-4.758, 9.414, 20.943], [-7.676, 12.368, 20.946], [1.159, 3.541, 20.898], [-1.808, 6.49, 20.911], [-7.177, 9.927, 21.695], [-10.092, 12.879, 21.694], [-1.286, 4.057, 21.652], [-4.236, 7.003, 21.72], [-5.06, 12.059, 21.984], [-7.966, 15.005, 21.986], [0.846, 6.185, 21.934], [-2.105, 9.124, 21.979], [-6.217, 7.97, 23.053], [-9.125, 10.907, 23.023], [-0.3, 2.092, 22.982], [-3.248, 5.034, 23.008], [-4.083, 10.098, 23.316], [-7.003, 13.05, 23.375], [1.825, 4.231, 23.291], [-1.11, 7.164, 23.308], [-6.502, 10.62, 24.112], [-9.41, 13.561, 24.111], [-0.59, 4.75, 24.029], [-3.537, 7.687, 24.105], [-8.509, 8.664, 24.783], [-11.354, 11.597, 24.782], [-2.549, 2.773, 24.728], [-5.513, 5.726, 24.757]]}}], "notes_on_the_results": {"notes": ["in 2 of its 3 cells the two crystals have mixed, so the interface isn't abrupt: the barrier there is that of the mixed layer found, and not of the contact's own crystal and face, and the interface energy includes the heat of that reaction, as far as this thin cell and short search let it go", "the search could add or remove atoms at the chemical potentials given, as if from a reservoir, and the interface energy includes what that gained; had the two crystals been their only source, with pure elements left over, the same cells would give 0.98 J/m², or less if those elements reacted in turn"]}, "run_times": ["structure search with the learned potential PET-MAD, 3 runs (122 to 206 atoms): 981 to 1,210 s each on 16 vCPUs (AMD EPYC, Intel Xeon).", "r²SCAN relaxation in our DFT code, 3 runs (122 to 206 atoms): 187 to 510 s each on 16 vCPUs (AMD EPYC).", "r²SCAN single point in our DFT code (122 atoms): 527 s on 16 vCPUs (AMD EPYC).", "r²SCAN single point in our DFT code, 2 runs (195 to 206 atoms): 157 to 204 s each on 60 vCPUs (AMD EPYC, Intel Xeon)."]}